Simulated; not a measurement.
{"formula": "Fe3(PO4)2(OH)3", "space_group": "Pbcn", "property": "refractive index and optical absorption", "method": {"name": "r²SCAN+U by independent particles, moved to HSE06's gap, without excitons, local fields, phonons or spin–orbit coupling", "program": "dft", "known_error": "We have no test on magnets, and in our tests on 54 other crystals with direct gaps over 1.2 eV, it missed the refractive index measured below the gap by 3% on average."}, "notes": ["In a magnet one shift for all transitions is crude, and those within an ion's own shell, which colour many such crystals, are missing. Its magnetic order, with its orbitals, has less symmetry than the given structure, and so adds to any difference between polarisations. Domains, or warmth, would average that part out.", "The onsets share the error of HSE06's gap. In our tests on 44 magnetic insulators of 3d metals, HSE06 missed the measured gap, mostly an edge of absorption, by 0.7 eV on average, and was usually too wide.", "The remaining notes are on the crystal's structure and ground state.", "In our tests on oxides, the gap in r²SCAN with a U missed measured ones by 0.5 eV on average, and was about as often too wide as too narrow.", "r²SCAN+U can choose the wrong magnetic order, or give one to a crystal that really has none."], "structure": {"cell": {"a": 8.056, "b": 9.541, "c": 9.746}, "sites": [["Fe", "4a", 0, 0, 0], ["Fe", "8d", 0.1374, 0.4511, 0.1134], ["H", "4c", 0, 0.6521, 0.25], ["H", "8d", 0.1541, 0.1273, 0.1898], ["P", "8d", 0.2139, 0.2905, 0.395], ["O", "4c", 0, 0.5506, 0.25], ["O", "8d", 0.0864, 0.3874, 0.4706], ["O", "8d", 0.1097, 0.1586, 0.9121], ["O", "8d", 0.1508, 0.03, 0.1557], ["O", "8d", 0.1682, 0.2888, 0.2411], ["O", "8d", 0.2015, 0.1402, 0.4547]], "relaxed_in": "r²SCAN+U (U = 2.5 eV on Fe)", "starting_structure": "a calculated one from the Materials Project"}, "values": {"refractive_index_at_long_wavelengths": 1.87, "electronic_permittivity": 3.49, "refractive_index_at_589_nm": 1.93, "refractive_index_at_589_nm_by_polarisation": {"along a": 1.98, "along b": 1.91, "along c": 1.89}, "birefringence_at_long_wavelengths": 0.076, "birefringence_at_589_nm": 0.09, "abbe_number": 18, "onset_of_direct_absorption_at_1_per_μm_eV": 3.53, "onset_above_band_gap_eV": 0.02, "onset_of_direct_absorption_at_10_per_μm_eV": 4.15, "direct_absorption_at_589_nm_per_μm": 0, "efficiency_of_an_ideal_solar_cell_0.5_μm_thick_by_direct_absorption_percent": 1.1}, "ground_state": {"method": "r²SCAN+U", "program": "dft", "energy_above_hull_meV_per_atom": 28, "magnetic_order": "antiferromagnetic"}, "notes_on_the_results": {"notes": ["Every transition is moved up by 1.06 eV, which makes the least direct gap 3.52 eV, as in HSE06. That is also its band gap, to within 0.02 eV.", "The transition across r²SCAN+U's least direct gap is weak: its Kane energy 2|p|²/m is 0.11 eV, as a mean over polarisations (0.22 along a, 0.04 along b and 0.08 along c). Several states lie at each end, and the Kane energy is summed over those at one end. The first transition at that point whose mean Kane energy is 1 eV or more lies 1.18 eV higher.", "Some polarisation reaches 1 per μm at 3.52 eV, and at 3.62 eV all of them do, a spread of 0.10 eV. By axis, it is first reached at 3.52 eV along a, 3.61 eV along b and 3.53 eV along c.", "Up to 11 eV, the mean ε₂, smoothed by 0.1 eV, has peaks of 3.1 at 4.9 eV and 2.4 at 5.9 eV."]}, "run_times": {"this_property": ["HSE06 single point with band energies (152 atoms, 4 k-points, bands at 1 k-point, spin-polarised): 2.2 min on 32 vCPUs (AMD EPYC).", "r²SCAN+U single point with independent-particle optics (152 atoms, 32 k-points, 16-point k-mesh for the optics, 991 bands, k·p interpolation between the k-points, spin-polarised): 11 min on 16 vCPUs (AMD EPYC).", "r²SCAN+U single point with independent-particle optics (152 atoms, 32 k-points, 1 k-point for the optics, 315 empty bands, spin-polarised): 8.7 min on 32 vCPUs (Intel Xeon).", "Together these used 8.8 vCPU-hours."]}}